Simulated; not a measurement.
{"formula": "Sc2IrPt", "space_group": "P4/mmm", "property": "surface energy and work function", "of": {"face": "(1 0 0)", "terminations": ["IrPt, with 2 Sc at 1.59 Å beneath it as cut", "2 Sc, with IrPt at 1.59 Å beneath it as cut"]}, "method": {"name": "r²SCAN on a slab", "program": "dft", "known_error": "In our r²SCAN tests, work functions were 0.2 eV too low on average and up to 0.7 (37 faces of 16 crystals), and five elements' mean surface energies within 21% of measurement; compounds' are untested."}, "notes": ["The surface stress is rough: in our test on one face of a metal, it went from 0.8 to 1.9 N/m with the mesh and the thickness.", "The slab's two sides differ, so its energy and stress are their means, and any pair of numbers is in the order of the terminations.", "The slab is bare and stoichiometric. A learned potential (PET-OMat) chose its cut and starting positions, from which r²SCAN relaxed it, with its middle held. A reconstruction may have been missed, and no other thickness was tried.", "The values leave out spin–orbit coupling."], "caution": "Some of these results are doubtful; see the notes after them.", "structure": {"cell": {"a": 3.189, "c": 6.737}, "sites": [["Sc", "2g", 0, 0, 0.2456], ["Ir", "1c", 0.5, 0.5, 0], ["Pt", "1d", 0.5, 0.5, 0.5]], "relaxed_in": "r²SCAN", "starting_structure": "a calculated one from the Alexandria database", "slab": {"atoms": 20, "thickness_A": 15.9, "surface_cell": {"a": 3.19, "b": 6.74, "gamma": 90.0}}}, "values": {"mean_surface_energy_J_per_m2": 2.25, "work_function_eV": [4.67, 3.73], "mean_tensile_surface_stress_averaged_over_directions_N_per_m": 1.2, "outer_atoms_move_out_from_slab_middle_A": [{"Ir": -0.41, "Pt": -0.12}, {"Sc": -0.05}]}, "ground_state": {"method": "r²SCAN", "program": "dft", "energy_above_hull_meV_per_atom": 13, "magnetic_order": "none"}, "notes_on_the_results": {"notes": ["The final run, on a finer mesh than the relaxation's, leaves forces of up to 0.09 eV/Å, so the moves are rough.", "The cut breaks 18.6 Sc–Ir (2.80 Å), 18.6 Sc–Pt (2.83 Å), 9.3 Sc–Sc (3.19 Å), 4.7 Ir–Ir (3.19 Å) and 4.7 Pt–Pt (3.19 Å) bonds per nm², for the two new faces together.", "Another cut of this face gives 1.94 J/m².", "Another cut of this face gives 2.13 J/m².", "The remaining notes are on the crystal's structure and ground state.", "Learned potentials relaxed some other structures of this formula and put them higher, and DFT didn't calculate them, so one may still be lower."]}, "run_times": {"this_property": ["The learned potential PET-OMat, first guess at the structure, which DFT may not use (4 atoms): 7 s on 4 vCPUs (Intel Xeon).", "The learned potential PET-OMat, screening and relaxations of candidate slabs, 3 runs (at most 112 atoms): from 20 s (1 face) to 1.8 min (14 faces) on 16 vCPUs (AMD EPYC), summing to 2.5 min.", "r²SCAN relaxation in a fixed cell, 5 runs (cell with vacuum): from 12 s (16 atoms, 64 k-points, 6 steps) to 96 s (28 atoms, 48 k-points, 6 steps) on 16 vCPUs, summing to 3.6 min.", "r²SCAN relaxation in a fixed cell (8 atoms, 144 k-points, cell with vacuum, 4 steps): 26 s on 4 vCPUs (Intel Xeon).", "r²SCAN single point, 6 runs: from 8 s (8 atoms, 1,701 k-points) to 1.9 min (40 atoms, 81 k-points, cell with vacuum) on 16 vCPUs, summing to 5.4 min.", "r²SCAN single point, 6 runs: from 12 s (8 atoms, 1,440 k-points) to 41 s (16 atoms, 144 k-points, cell with vacuum) on 4 vCPUs, summing to 2.3 min.", "Together these used 3.3 vCPU-hours.", "These runs were for 6 cuts of its faces together."]}}